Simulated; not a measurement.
{"formula": "ScBr2Cl", "space_group": "C2/m", "property": "relaxed structure and formation energy", "method": {"name": "r²SCAN+rVV10", "program": "dft", "known_error": "On layered crystals in our tests, it missed measured formation enthalpies by 0.08 eV per atom and volumes by 1.9% on average. Its competing phases and elements may have used any of our builds. Put on one zero, their energies agreed within 0.13 meV per atom in nine of ten, but about one magnetic run in fifty ended in another state."}, "notes": ["A learned potential took the relaxation's first steps, and DFT finished it. No distortion of lower symmetry was looked for, except any that an order of spins or orbitals brings, so the crystal may be unstable against one.", "The hull is built from a list of measured and predicted phases of these elements, in the same method. Most of those were relaxed by a learned potential and then loosely by DFT, which in a few left the potential's cell as it was.", "In our tests the cohesive energies of 22 transition metals missed by 0.4 eV per atom on average, and a compound carries its elements' errors in proportion.", "The formation energy is relative to hcp Sc (ferromagnetic in r²SCAN+rVV10, unlike the real metal; the moments lower that metal by about 40 meV per Sc atom), solid Br₂ and Cl₂ molecules.", "The gap of a halide in r²SCAN+rVV10 is typically 25 to 35% too narrow, by our tests."], "values": {"formation_energy_eV_per_atom": -2.134, "energy_above_hull_meV_per_atom": 6, "cohesive_energy_eV_per_atom": 4.26, "band_gap_eV": 3.2, "gap_is_direct": true, "least_direct_gap_eV": 3.2, "density_g_per_cm3": 3.43, "volume_Å3_per_atom": 29.04, "magnetic_order": "none", "dimensions_of_bonding": 2, "is_polar": false, "nearest_neighbours_Å": {"Sc–Cl": 2.49, "Sc–Br": 2.64}, "neighbours": {"Sc": "2 Cl at 2.49 Å and 4 Br at 2.64 Å [ScCl₂Br₄ octahedron, angles 85 to 93°]", "Br": "2 Sc at 2.64 Å (93° apart)", "Cl": "2 Sc at 2.49 Å (95° apart)"}, "shortest_distances_of_other_pairs_Å": {"Sc–Sc": 3.68}, "lowest_mixture_of_other_formulas": [{"formula": "ScBr3", "space_group": "R-3", "share_of_atoms": 0.667, "formation_energy_eV_per_atom": -1.954, "structure_is_by_analogy": true}, {"formula": "ScCl3", "space_group": "R-3", "share_of_atoms": 0.333, "formation_energy_eV_per_atom": -2.51, "structure_is_from": "the Materials Project"}], "energy_above_that_mixture_meV_per_atom": 6}, "structure": {"cell": {"a": 6.648, "b": 11.205, "c": 6.599, "beta": 109.04}, "sites": [["Sc", "4g", 0, 0.1641, 0], ["Br", "8j", 0.2464, 0.1732, 0.7567], ["Cl", "4i", 0.2103, 0, 0.2276]], "relaxed_in": "r²SCAN+rVV10", "before_relaxation": {"source": "a calculated one, made by putting other elements into a structure from the Materials Project or the Crystallography Open Database and relaxing it with the learned potential PET-OMat", "space_group": "C2/m", "cell": {"a": 6.878, "b": 11.377, "c": 7.357, "beta": 107.4}, "sites": [["Sc", "4g", 0, 0.1651, 0], ["Br", "8j", 0.2458, 0.1795, 0.78], ["Cl", "4i", 0.1909, 0, 0.2022]]}}, "notes_on_the_results": {"notes": ["Through its 4 Br and 2 Cl, Sc shares edges with 3 Sc.", "The strongest bonds, judged by their lengths, form layers, and the shortest contact between those is Br–Br at 3.81 Å.", "Another structure of this formula, one built by analogy with a form of InBr₂Cl, in space group C2, lies 2 meV per atom below the crystal, which counts as a tie, and has nearly the same volume.", "No moments survive from a start with parallel spins.", "The band gap is direct, at the zone-boundary point k = (0, 1, 0). Here k is in the reciprocal axes of the conventional cell."]}, "run_times": {"relaxation_and_ground_state": ["r²SCAN+rVV10 single point (8 atoms, 32 k-points, spin-polarised): 6 s on 4 vCPUs (AMD EPYC 9R45).", "r²SCAN+rVV10 relaxation (8 atoms, 32 k-points, 7 steps): 23 s on 4 vCPUs (Intel Xeon Platinum 8259CL).", "r²SCAN+rVV10 relaxation (8 atoms, 192 k-points, 2 steps): 3 s on one H100 GPU.", "r²SCAN+rVV10 single point with band energies (8 atoms, 36 k-points, bands at 75 k-points): 7 s on 16 vCPUs (AMD EPYC).", "r²SCAN+rVV10 single point with band energies (8 atoms, 36 k-points, bands at 5 k-points): 10 s on 4 vCPUs (Intel Xeon).", "Together these used 4.5 vCPU-minutes and 3 s of an H100."]}}